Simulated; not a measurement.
{"formula": "FeGe2F6", "space_group": "C2/c", "property": "Bader charges", "method": {"name": "r²SCAN+U+rVV10 (U = 2.5 eV on Fe), with Bader's analysis of the density", "program": "our DFT code", "known_error": "In our tests on over 100 crystals, our DFT code's and VASP's mean charges of an element differed by 0.01 e in the median, and by about 0.3 e at most, in perchlorates, where our DFT code's match a calculation with all the electrons."}, "notes": ["Sites are numbered by element in the order of the structure's list, and are given only where an element's atoms differ by 0.05 e or more.", "A Bader charge is not an oxidation state: in a salt it's usually smaller, and in an alloy it also counts how the atoms share the space.", "Our own script averages the atoms' charges, and gives any maximum of the density on a bond between two like atoms of a non-metal or metalloid to those atoms.", "The remaining notes are on the crystal's structure and ground state.", "In our tests on five chlorides and bromides, the gap in r²SCAN with a U was up to 1.5 eV too narrow. We have tested no fluoride, whose gap may be several eV too narrow.", "r²SCAN+U+rVV10 can choose the wrong magnetic order, or give one to a crystal that really has none."], "caution": "The crystal's structure or ground state is in some doubt; see the notes after the results.", "values": {"mean_charges_e": {"Fe": 1.6, "Ge": 1.51, "F": -0.77}, "charges_of_unlike_sites_e": {"F1": -0.76, "F2": -0.8, "F3": -0.75}, "mean_basin_volumes_Å3": {"Fe": 10.0, "Ge": 16.3, "F": 14.3}}, "structure": {"cell": {"a": 12.156, "b": 8.614, "c": 5.333, "beta": 112.99}, "sites": [["Fe", "4e", 0, 0.1119, 0.25], ["Ge", "8f", 0.213, 0.3449, 0.1996], ["F", "8f", 0.0495, 0.2941, 0.0663], ["F", "8f", 0.1105, 0.0288, 0.632], ["F", "8f", 0.1732, 0.497, 0.4278]], "relaxed_in": "r²SCAN+U+rVV10 (U = 2.5 eV on Fe)", "starting_structure": "a calculated one from the Alexandria database"}, "ground_state": {"method": "r²SCAN+U+rVV10", "program": "our DFT code", "energy_above_hull_meV_per_atom": 155, "magnetic_order": "antiferromagnetic"}, "notes_on_the_results": {"notes": ["The remaining notes are on the crystal's structure and ground state.", "The crystal's relaxation moved far from the starting structure."]}, "run_times": {"this_property": ["Our DFT code, r²SCAN+U+rVV10 single point with Bader charges (18 atoms, 144 k-points, spin-polarised): 69 s on 16 vCPUs (AMD EPYC)."]}}